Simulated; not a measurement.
{"formula": "In12Ga6Bi", "space_group": "P-1", "property": "Bader charges", "method": {"name": "r²SCAN, with Bader's analysis of the density", "program": "our DFT code", "known_error": "In our tests on over 100 crystals, our DFT code's and VASP's mean charges of an element differed by 0.01 e in the median, and by about 0.3 e at most, in perchlorates, where our DFT code's match a calculation with all the electrons."}, "notes": ["Sites are numbered by element in the order of the structure's list, and are given only where an element's atoms differ by 0.05 e or more.", "A Bader charge is not an oxidation state: in a salt it's usually smaller, and in an alloy it also counts how the atoms share the space.", "Our own script averages the atoms' charges, and gives any maximum of the density on a bond between two like atoms of a non-metal or metalloid to those atoms.", "Electrons between the atoms, as in an electride, count as an atom's unless the density has a maximum there.", "The values leave out spin–orbit coupling."], "caution": "The crystal's structure or ground state is in some doubt; see the notes after the results.", "structure": {"cell": {"a": 6.79, "b": 7.297, "c": 9.867, "alpha": 92.38, "beta": 100.61, "gamma": 91.49}, "sites": [["In", "2i", -0.0209, 0.8741, 0.3092], ["In", "2i", 0.1996, 0.4028, 0.0784], ["In", "2i", 0.1657, 0.7676, 0.6155], ["In", "2i", 0.2369, 0.4579, 0.3993], ["In", "2i", 0.3991, 1.0381, 0.2428], ["In", "2i", 0.6226, 0.2197, 0.0429], ["Ga", "2i", 0.1405, 0.481, 0.794], ["Ga", "2i", 0.4785, 0.3493, 0.7658], ["Ga", "2i", 0.4959, 0.8056, 0.4772], ["Bi", "1a", 0, 0, 0]], "relaxed_in": "r²SCAN", "starting_structure": "a calculated one from the Alexandria database"}, "values": {"mean_charges_e": {"In": 0.12, "Ga": -0.18, "Bi": -0.36}, "charges_of_unlike_sites_e": {"In1": 0.17, "In2": 0.14, "In3": 0.02, "In4": 0.16, "In5": 0.09, "In6": 0.15, "Ga1": -0.28, "Ga2": -0.09, "Ga3": -0.17}, "mean_basin_volumes_Å3": {"In": 26.2, "Ga": 21.8, "Bi": 34.2}}, "ground_state": {"method": "r²SCAN", "program": "our DFT code", "energy_above_hull_meV_per_atom": 63, "magnetic_order": "none"}, "notes_on_the_results": {"notes": ["The remaining notes are on the crystal's structure and ground state.", "The crystal's relaxation moved far from the starting structure."]}, "run_times": {"this_property": ["Our DFT code, r²SCAN single point with Bader charges (19 atoms, 196 k-points): 28 s on 16 vCPUs (AMD EPYC)."]}}